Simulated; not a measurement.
{"formula": "Sr2Ru2P2N", "space_group": "C2/m", "property": "relaxed structure and formation energy", "method": {"name": "r²SCAN", "program": "dft", "known_error": "On compounds other than oxides and halides in our tests, it missed measured formation enthalpies by 0.06 eV per atom and volumes by 1.6% on average. Its competing phases and elements may have used any of our builds. Put on one zero, their energies agreed within 0.13 meV per atom in nine of ten, but about one magnetic run in fifty ended in another state."}, "notes": ["A learned potential took the relaxation's first steps, and DFT finished it. No distortion of lower symmetry was looked for, except any that an order of spins or orbitals brings, so the crystal may be unstable against one.", "The hull is built from a list of measured and predicted phases of these elements, in the same method. Most of those were relaxed by a learned potential and then loosely by DFT, which in a few left the potential's cell as it was.", "In our tests the cohesive energies of 22 transition metals missed by 0.4 eV per atom on average, and a compound carries its elements' errors in proportion.", "The states at the Fermi level are averaged over about 0.1 eV.", "The formation energy is relative to fcc Sr (ferromagnetic in r²SCAN, unlike the real metal; the moments lower that metal by about 8 meV per Sr atom), hcp Ru, black P (measured enthalpies usually start from red P or else from white P, which lies higher) and N₂ molecules.", "Our list of phases has no other structure of this formula, so none was compared."], "structure": {"cell": {"a": 11.395, "b": 3.885, "c": 7.064, "beta": 123.72}, "sites": [["Sr", "4i", 0.4381, 0, 0.6868], ["Ru", "4i", 0.1872, 0, 0.0682], ["P", "4i", 0.1912, 0, 0.7411], ["N", "2a", 0, 0, 0]], "relaxed_in": "r²SCAN", "before_relaxation": {"source": "a calculated one from the Alexandria database", "space_group": "C2/m", "cell": {"a": 11.446, "b": 3.909, "c": 7.098, "beta": 123.76}, "sites": [["Sr", "4i", 0.4378, 0, 0.6867], ["Ru", "4i", 0.1878, 0, 0.0697], ["P", "4i", 0.189, 0, 0.7384], ["N", "2a", 0, 0, 0]]}}, "values": {"formation_energy_eV_per_atom": -0.92, "energy_above_hull_meV_per_atom": 84, "cohesive_energy_eV_per_atom": 4.88, "band_gap_eV": 0.0, "states_at_fermi_level_per_eV_per_atom": 0.43, "unenhanced_sommerfeld_coefficient_mJ_per_K2_per_mol_of_atoms": 1.01, "density_g_per_cm3": 5.79, "volume_Å3_per_atom": 18.58, "magnetic_order": "none", "dimensions_of_bonding": 3, "is_polar": false, "nearest_neighbours_Å": {"Ru–N": 1.91, "Ru–P": 2.33, "Sr–N": 2.73}, "neighbours": {"Sr": "2 N at 2.73 Å (91° apart), 5 P (1 at 3.04, 2 at 3.18 and 2 at 3.32 Å) and 2 Ru at 3.26 Å [1 more P at 3.90 Å]", "Ru": "1 N at 1.91 Å, 3 P (2 at 2.33 and 1 at 2.34 Å) and 2 Ru at 2.88 Å [RuNP₃ tetrahedron, angles 104 to 113°]", "P": "3 Ru (2 at 2.33 and 1 at 2.34 Å) and 5 Sr (1 at 3.04, 2 at 3.18 and 2 at 3.32 Å)", "N": "2 Ru at 1.91 Å (180° apart) and 4 Sr at 2.73 Å"}, "shortest_distances_of_other_pairs_Å": {"Sr–Sr": 3.62}, "lowest_mixture_of_other_formulas": [{"formula": "SrRu2P2", "space_group": "I4/mmm", "share_of_atoms": 0.536, "formation_energy_eV_per_atom": -1.045, "structure_is_from": "the Materials Project"}, {"formula": "Sr2PN3", "space_group": "Cmce", "share_of_atoms": 0.214, "formation_energy_eV_per_atom": -1.204, "structure_is_by_analogy": true}, {"formula": "Sr3PN", "space_group": "Pnma", "share_of_atoms": 0.179, "formation_energy_eV_per_atom": -1.044, "structure_is_from": "our own calculations"}, {"formula": "Ru", "share_of_atoms": 0.071}], "energy_above_that_mixture_meV_per_atom": 84}, "notes_on_the_results": {"notes": ["Through its 5 P and 2 N, Sr shares faces with 3 Sr, edges with 5 Sr and 6 Ru, and corners with 6 Sr and 7 Ru. Through its 3 P and 1 N, Ru shares edges with 6 Sr and 2 Ru, and corners with 7 Sr and 3 Ru (Ru–N/P–Ru 113 to 180°).", "No lower state came from starting with parallel or opposed spins."]}, "run_times": {"relaxation_and_ground_state": ["The learned potential PET-MAD, first guess at the structure, which DFT may not use (7 atoms): 11 s on 4 vCPUs (AMD EPYC).", "r²SCAN single point, 6 runs (7 atoms): from 7 s (240 k-points, light settings) to 41 s (240 k-points, spin-polarised, light settings) on 4 vCPUs, summing to 1.9 min.", "r²SCAN single point, 5 runs: from 7 s to 24 s (both of those: 14 atoms, 120 k-points, spin-polarised, light settings) on 16 vCPUs, summing to 73 s.", "r²SCAN relaxation, 2 runs (7 atoms): 6 s (288 k-points, 6 steps) and 23 s (720 k-points, 5 steps) on 16 vCPUs.", "r²SCAN single point with band energies (7 atoms, 320 k-points, bands at 482 k-points): 13 s on 16 vCPUs (Intel Xeon).", "Together these used 39 vCPU-minutes."]}}